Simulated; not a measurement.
{"formula": "InP", "space_group": "F-43m", "property": "point defect", "of": {"defect": "interstitial Cl"}, "method": {"name": "r²SCAN+rVV10 supercell at one k-point, searched from several starting structures in PBEsol, corrected for its size, and set against HSE06's band edges, with the energies of the states that are stable or nearly so from a larger supercell of 128 atoms", "program": "VASP 6.6.1, with our DFT code for the band edges and the permittivity, and pydefect 0.10.1 for the correction", "known_error": "This sort of defect wasn't checked systematically, but donors' levels deeper than 0.1 eV were 0.4 eV from measured ones on average, and anion vacancies' 0.6 eV; formation energies were 0.5 eV off for Schottky and Frenkel pairs, nearly all in halides, and a like calculation of neutral oxygen vacancies was 0.8 eV off; those tests had no larger supercell."}, "notes": ["Charges from +1 to −1 were calculated, in a supercell of 54 atoms whose images lie 12.5 Å apart. There, at one mean-value k-point, away from Γ, VASP relaxed twelve defect structures with PBEsol, and then, with r²SCAN+rVV10, the best at each charge that the defect held. A relaxation stops, often at its first step in the second functional, once it is predicted to gain under 4 meV more in the first or 8 meV in the second, and that gain is counted. One that runs out of steps may have up to 50 meV left. The size correction (after Kumagai and Oba) uses a static permittivity of 12.5.", "Cl₂ is taken as no richer than at 1000 K and 1 bar, and all else is at 0 K.", "Only its likeliest places were calculated, so a lower one may have been missed. Only the nearest neighbours are listed, so longer bonds may be left out."], "caution": "The crystal's structure or ground state is in some doubt; see the notes after the results.", "structure": {"cell": {"a": 5.886}, "sites": [["In", "4a", 0, 0, 0], ["P", "4c", 0.25, 0.25, 0.25]], "relaxed_in": "r²SCAN+rVV10", "starting_structure": "a measured one from the Crystallography Open Database"}, "values": {"host_band_gap_eV": 1.42, "stable_charges": [1, -1], "transition_levels": [{"charges": "+1/-1", "above_valence_band_eV": 1.07, "below_conduction_band_eV": 0.34}], "formation_energy_with_fermi_level_at_valence_band_top_eV": {"+1": 1.92, "-1": 4.06}, "formation_energy_with_fermi_level_in_mid_gap_eV": 2.62, "growth_for_these_energies": {"favours_the_defect": "most", "chemical_potentials_from_elements_at_0_K_eV": {"Cl": -1.71}, "in_equilibrium_with": ["elemental P", "solid InCl₃ (structure by analogy)"]}}, "ground_state": {"method": "r²SCAN+rVV10", "program": "our DFT code", "energy_above_hull_meV_per_atom": 0, "magnetic_order": "none"}, "notes_on_the_results": {"notes": ["Aligned by the mean electrostatic potential, HSE06's valence-band top lies 0.23 eV below r²SCAN+rVV10's, and its conduction-band bottom 0.12 eV above r²SCAN+rVV10's, whose gap is 1.06 eV with the supercell's settings. Unless it is said below, a deep level stays put while those edges move, so its depth changes by that edge's shift.", "With r²SCAN+rVV10, VASP also relaxed the states that are stable or nearly so in a larger supercell, of 128 atoms whose images lie 16.6 Å apart, and corrected them likewise. That changed their energies by +0.12 eV at +1, +0.12 eV at 0 and −0.10 eV at −1. The results include those changes, while the structures and any other state's energy are the first cell's. Counting from the valence-band top, the first cell alone gave (+1/−1) at 1.19 eV. A still larger cell might move (+1/−1) and the formation energy by up to as much again, either way.", "The level (+1/−1) takes more than one electron at once (negative U), and there the charge 0 lies 0.33 eV higher by a hydrogen-like estimate.", "At a charge of −1, it has 4 In at 2.60 Å and 6 P at 3.06 Å. At a charge of +1, it has 1 P at 2.19 Å and 1 In at 2.49 Å, and one In atom has moved 0.8 Å away from it.", "From its element at 0 K, whatever else that would form, it costs 1.71 eV less.", "The functionals r²SCAN+rVV10 and HSE06 agree that this defect can turn positive (a donor level) or negative (an acceptor level), and that it is stable at a charge of +1 and −1. A level counts here however deep it is, and needn't dope the crystal. The one level that can be compared is (+1/−1): r²SCAN+rVV10 and HSE06 put it 75% and 84% of the way up their gaps, and differ by 9% of the gap. These results aren't independent: the hybrid starts from r²SCAN+rVV10's structures and spins and tries no other charge, and r²SCAN+rVV10 takes HSE06's band edges. The defect wasn't calculated in DD-RSH-CAM.", "Across a series of dopants between the atoms in this crystal, r²SCAN+rVV10, HSE06 and DD-RSH-CAM agree on the trend of the levels that all three give as values. Among 13 dopants, 31 pairs of those levels have the same charges and lie at least 5% of the gap apart in some functional, and all three put 31 of these pairs in the same order. That leaves out any level that one of them doesn't settle, on which they may agree less. On whether a dopant can turn positive, negative, both or neither anywhere in the gap, they agree for 12 of the 13 whose stable charges all three give.", "The remaining notes are on the crystal's structure and ground state.", "At its size, the gap in r²SCAN+rVV10 is typically 20 to 40% too narrow, by our tests, and can be under half the real one."]}, "run_times": {"this_property": ["Our DFT code, r²SCAN single point, 2 runs (2 atoms): 2 s (6×6×6 k-mesh) and 3 s (9×9×9 k-mesh) on 4 vCPUs (Intel Xeon).", "Our DFT code, r²SCAN single point with band energies, 3 runs (2 atoms): from 4 s (7×7×7 k-mesh, bands at 4 k-points) to 7 s (6×6×6 k-mesh, bands at 45 k-points) on 4 vCPUs, summing to 17 s.", "Our DFT code, HSE06 single point with band energies (2 atoms, 7×7×7 k-mesh, bands at 2 k-points): 11 s on 16 vCPUs (AMD EPYC).", "Our DFT code, r²SCAN DFPT Γ-point phonons, permittivity and Born charges with their ground state (2 atoms, 432 k-points, 2,000-point k-mesh for the density and further k-points of its own for the field's response): 14 s on 4 vCPUs (AMD EPYC).", "pydefect, finite-size charge corrections, 18 runs: 2 to 3 s each on 4 vCPUs (Intel Xeon), summing to 41 s.", "Its runs, timed or not, include those on the perfect crystal, and any on an element, but not those behind its hull of competing phases."]}}